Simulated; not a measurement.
{"formula": "AgCuCdGeSe4", "space_group": "I-4", "property": "point defect", "of": {"defect": "Mg on Cu's site"}, "method": {"name": "HSE06 supercell at one k-point, with the atoms held where r²SCAN+rVV10 left them after a search in PBEsol, and corrected for its size", "program": "VASP 6.6.1, with our DFT code for the band gap and the permittivities, and pydefect 0.10.1 for the correction", "known_error": "Twenty donors' levels were 0.13 eV from measured ones on average, but the eight deeper than 0.1 eV were 0.3 off and the worst 1.2."}, "notes": ["A shallow level's depth isn't the hybrid's own, since the model takes its mass and permittivity from the study in r²SCAN.", "The remaining notes are on the crystal's structure and ground state.", "r²SCAN+rVV10 puts Cu's and Ag's filled d levels too high, so such a compound's gap is typically 0.6 to 1.1 eV too narrow, and can close."], "caution": "Some of these results are doubtful; see the notes after them.", "structure": {"cell": {"a": 5.863, "c": 11.303}, "sites": [["Ag", "2a", 0, 0, 0], ["Cu", "2b", 0, 0, 0.5], ["Cd", "2c", 0, 0.5, 0.25], ["Ge", "2d", 0, 0.5, 0.75], ["Se", "8g", 0.2134, 0.2544, 0.6222]], "relaxed_in": "r²SCAN+rVV10", "starting_structure": "a calculated one from the Open Quantum Materials Database"}, "values": {"host_band_gap_eV": 0.81, "stable_charges": [1, 0], "transition_levels": [{"charges": "+1/0", "above_valence_band_eV": 0.81, "below_conduction_band_eV": 0.0, "kind": "shallow donor"}]}, "ground_state": {"method": "r²SCAN+rVV10", "program": "our DFT code", "energy_above_hull_meV_per_atom": 13, "magnetic_order": "none"}, "notes_on_the_results": {"notes": ["Charges from +1 to −1 were calculated, in a supercell of 48 atoms whose images lie 10.9 Å apart. There, at one mean-value k-point, away from Γ, VASP relaxed ten defect structures with PBEsol, and then, with r²SCAN+rVV10, the best at each charge that the defect held. A relaxation stops, often at its first step in the second functional, once it is predicted to gain under 4 meV more in the first or 8 meV in the second, and that gain is counted. One that runs out of steps may have up to 50 meV left. The size correction (after Kumagai and Oba) uses a static permittivity of 11.8 to 12.9 by axis, from our DFT code's perturbation theory with r²SCAN. That functional gives this crystal a direct gap of only 0.16 eV, so the permittivity is a rough one, from a coarse k-mesh that avoids the points of high symmetry.", "VASP then ran HSE06 on two of the defect's structures and on the perfect cell, with the atoms held. Those are the states that were stable in r²SCAN or might become so, and the hybrid hasn't tested any other charge. The valence-band top is the perfect cell's highest level, moved by r²SCAN's step from its k-point to the true top, and the gap of 0.8 eV is HSE06's by our DFT code.", "As the Fermi level rises through the gap, the defect's charge goes from +1 to 0. (+1/0) is shallow: no deeper state of its electron was found, and a hydrogen-like model with a calculated band mass of 0.081 free-electron masses binds it by under 0.01 eV. No negative state was found to be stable in the gap.", "Counting from the valence-band top, the study from r²SCAN+rVV10's energies, in the same gap, has (+1/0) shallow, under 0.01 eV from the conduction-band bottom by a hydrogen-like model.", "At a charge of +1, it has 4 Se at 2.53 Å, where Cu had 4 Se at 2.39 Å.", "At a charge of −1 the extra electrons spread widely from each of the search's usual starting structures that settled in PBEsol, whose conduction band lies too low. So four distorted starting structures were relaxed again at a k-point where that band lies 0.27 eV higher. None gave a settled structure with those electrons localised in the gap. A DX centre isn't ruled out.", "With so narrow a gap in r²SCAN the bands are far from parabolic, so the band mass is rough, and so is a shallow level's depth. Only the nearest neighbours are listed, so longer bonds may be left out."]}, "run_times": {"this_property": ["Our DFT code, r²SCAN single point, 2 runs (8 atoms): 11 s (4×4×4 k-mesh) and 22 s (200 k-points) on 4 vCPUs (AMD EPYC).", "Our DFT code, r²SCAN single point with band energies, 3 runs (8 atoms): from 16 s (128 k-points, bands at 3 k-points) to 35 s (128 k-points, bands at 97 k-points) on 4 vCPUs (AMD EPYC), summing to 67 s.", "Our DFT code, HSE06 single point with band energies, 2 runs (8 atoms, 75 k-points): 71 s (bands at 3 k-points) and 2.5 min (bands at 1 k-point) on 16 vCPUs.", "Our DFT code, HSE06 single point (8 atoms, 75 k-points): 42 s on 16 vCPUs (AMD EPYC).", "Our DFT code, r²SCAN DFPT permittivity and Born charges with their ground state (8 atoms, 4×4×4 k-mesh): 3.6 min on 16 vCPUs (AMD EPYC).", "Our DFT code, r²SCAN DFPT Γ-point phonons with their ground state (8 atoms, 4×4×4 k-mesh): 11 min on 16 vCPUs (AMD EPYC).", "pydefect, finite-size charge corrections, 12 runs: 2 to 3 s each on 4 vCPUs, summing to 27 s.", "Its runs, timed or not, include those on the perfect crystal, and the semilocal search for the defect's structures."]}}